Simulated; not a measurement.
{"formula": "KCoB4O6F3", "space_group": "P2_1/c", "property": "a calculation that gave no result", "of": {"calculation": "magnetocrystalline anisotropy", "settings": {"functional": "r2SCAN", "self-consistent": false}}, "method": {"name": "magnetocrystalline anisotropy, for the crystal as relaxed in r²SCAN+U (U = 2.3 eV on Co)", "program": "dft"}, "notes": ["The remaining notes are on the crystal's structure and ground state.", "In our tests on oxides, the gap in r²SCAN with a U missed measured ones by 0.5 eV on average, and was about as often too wide as too narrow.", "r²SCAN+U can choose the wrong magnetic order, or give one to a crystal that really has none."], "caution": "The crystal's structure or ground state is in some doubt; see the notes after the results.", "structure": {"cell": {"a": 9.113, "b": 7.584, "c": 8.76, "beta": 90.11}, "sites": [["K", "4e", 0.0152, 0.2298, 0.3732], ["Co", "4e", 0.491, 0.2363, 0.3792], ["B", "4e", 0.2952, 0.0807, 0.1223], ["B", "4e", 0.3018, 0.5903, 0.8763], ["B", "4e", 0.3036, 0.0808, 0.626], ["B", "4e", 0.3568, 0.5823, 0.3754], ["O", "4e", 0.3373, 0.0598, 0.2808], ["O", "4e", 0.3444, 0.2494, 0.0628], ["O", "4e", 0.355, 0.5626, 0.0311], ["O", "4e", 0.3573, 0.5665, 0.5306], ["O", "4e", 0.362, 0.0645, 0.7844], ["O", "4e", 0.3642, 0.7455, 0.31], ["F", "4e", 0.1379, 0.0663, 0.1055], ["F", "4e", 0.1459, 0.6187, 0.8781], ["F", "4e", 0.1469, 0.0713, 0.6429]], "relaxed_in": "r²SCAN+U (U = 2.3 eV on Co)", "starting_structure": "a measured one from the Crystallography Open Database"}, "ground_state": {"method": "r²SCAN+U", "program": "dft", "energy_above_hull_meV_per_atom": 0, "magnetic_order": "ferromagnetic", "kind_of_order_is_decided_in_this_method": false}, "notes_on_the_results": {"notes": ["The anisotropy is not settled, since the spins' response to spin–orbit coupling comes out unstable. An unstable response may be the method's fault, or the calculated collinear order may be no minimum.", "The remaining notes are on the crystal's structure and ground state.", "The magnetic order is undecided, since the lowest states are too close to rank with confidence."]}, "run_times": {"this_calculation": ["r²SCAN single point with force-theorem magnetic anisotropy, stopped by an error, 3 runs (60 atoms, 3×3×3 k-mesh, spin-polarised): 93 s to 3.1 min each on 16 vCPUs (AMD EPYC), summing to 6.5 min."]}}